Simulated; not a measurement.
{"material": "amorphous Mg₂Pr₂O₅ on GaN", "family": "amorphous insulators on GaN and silicon carbide", "design": {"channel": "GaN", "host": "Pr", "guest": "Mg", "share": 0.5, "nitrogen": 0}, "what": "one periodic stack of amorphous Mg₂Pr₂O₅ and GaN(0001), with two interfaces", "formula": "Ga120Mg24Pr24H18N120O69", "method": "Quenched from the melt with the learned potential PET-MAD, and partly relaxed in r²SCAN (our DFT code) with the channel's inner planes held. The barriers use this stack's line-up, HSE06 edges for the channel, and dielectric-dependent PBE0 edges for the vibrating glass. The channel is two mirrored halves, whose backs are capped with hydrogen and face each other across a gap.", "check_against_measurements": {"summary": "Barriers for holes were compared with 18 photoemission values from three groups, mostly of simple oxides on GaN. A change of insulator within one group's values was 0.63 eV off, against 1.03 eV for predicting no change, but among the metal oxides alone it was hardly better than predicting no change. Barriers for electrons failed the same check (1.6 eV off, no better than no change), and oxynitrides, the interface's own dipole and the other properties are unchecked.", "properties": {"barrier for holes": {"bar": "missed, with an error in a change of 0.63 eV, where 0.5 was allowed and predicting no change gives 1.03", "least_change_taken_as_resolved": "0.65 eV"}}, "failed": {"barrier for electrons": "an error in a change of 1.63 eV, against a bar of 0.50 and 1.60 for predicting no change"}}, "known_limit": "Against 12 measured cases on GaN and SiC, ten of this method's conduction edges were within about 0.8 eV, as often high as low. MgO's was about 3 eV too low, and that of an oxide of Al and Ti 1.5 eV too high. So a change in the barrier for electrons between insulators was no better than predicting none. Where our DFT code holds a lanthanide's 4f shell in the core, it uses pslibrary's PAW files with an added f projector. That projector was set by agreement with VASP, so a repeat in VASP isn't wholly independent.", "caveats": ["The learned potential treated Pr as La. DFT has Pr with its 4f shell in the core, so the edges leave out any 4f levels.", "By our own rule, a cell is partly crystallised if its cations' strongest Bragg peak is over half a perfect crystal's. Glassy ones have 0.15 to 0.4 of it, and some lie between.", "The hybrid's gaps of these glasses can miss those of real films by about 2 eV either way. Silica's is 9.9 eV against a measured 8.9 (Afanas'ev and Stesmans, 2000), and MgO's barriers on GaN are 2.3 eV for holes and 0.1 for electrons, against a measured 1.2 and 2.8 (Supardan and colleagues, 2019)."], "against_photoemission": "This very pair wasn't compared. In the check's MgO on GaN, the insulator's conduction edge over the channel's valence edge is 2.91 eV below one group's measured value, and the barrier for holes is 1.12 eV above one group's measured value. This design may miss by another amount.", "quench_ps": 13.8, "partly_crystallised": false, "strongest_bragg_peak_of_the_cations": 0.358, "barriers_ev": {"electrons": 1.401, "holes": 0.605}, "r2scan_gap_at_one_k_point_ev": 1.879, "largest_force_left_ev_angstrom": 0.033, "structure_from_learned_potential": {"lattice_angstrom": [[9.567, 5.524, 0.0], [-9.567, 5.524, 0.0], [0.0, 0.0, 46.654]], "sites_fractional": [["Ga", 0.0017, 0.4968, 0.6001], ["Ga", 0.1575, 0.8276, 0.604], ["Ga", 0.9934, 0.9966, 0.6029], ["Ga", 0.1614, 0.3307, 0.6045], ["Ga", 0.3313, 0.6665, 0.6019], ["Ga", 0.3241, 0.1673, 0.6045], ["Ga", 0.4959, 0.4956, 0.6017], ["Ga", 0.6618, 0.8278, 0.602], ["Ga", 0.4979, 0.9922, 0.6017], ["Ga", 0.6594, 0.3274, 0.5896], ["Ga", 0.8298, 0.6658, 0.6027], ["Ga", 0.8299, 0.1673, 0.601], ["N", 0.1647, 0.6673, 0.5879], ["N", 0.3284, 0.9992, 0.5905], ["N", 0.1606, 0.1654, 0.5889], ["N", 0.3282, 0.4955, 0.5888], ["N", 0.4975, 0.8279, 0.5868], ["N", 0.4917, 0.3278, 0.5874], ["N", 0.6626, 0.6612, 0.5878], ["N", 0.8273, 0.9973, 0.5881], ["N", 0.6608, 0.1608, 0.5862], ["N", 0.8302, 0.4972, 0.5876], ["N", 0.995, 0.8304, 0.5884], ["N", 0.9994, 0.3299, 0.5871], ["Ga", 0.1677, 0.6681, 0.546], ["Ga", 0.3322, 0.9999, 0.5473], ["Ga", 0.1653, 0.1667, 0.5467], ["Ga", 0.3316, 0.4992, 0.5465], ["Ga", 0.4999, 0.832, 0.5456], ["Ga", 0.495, 0.3326, 0.5445], ["Ga", 0.6664, 0.6665, 0.5461], ["Ga", 0.8328, 0.999, 0.5462], ["Ga", 0.6662, 0.1624, 0.5441], ["Ga", 0.8364, 0.5033, 0.5446], ["Ga", 0.0001, 0.8337, 0.5464], ["Ga", 0.0009, 0.3325, 0.5457], ["N", 0.0, 0.5, 0.532], ["N", 0.1667, 0.8333, 0.532], ["N", 0.0, 0.0, 0.532], ["N", 0.1667, 0.3333, 0.532], ["N", 0.3333, 0.6667, 0.532], ["N", 0.3333, 0.1667, 0.532], ["N", 0.5, 0.5, 0.532], ["N", 0.6667, 0.8333, 0.532], ["N", 0.5, 0.0, 0.532], ["N", 0.6667, 0.3333, 0.532], ["N", 0.8333, 0.6667, 0.532], ["N", 0.8333, 0.1667, 0.532], ["Ga", 0.0, 0.5, 0.4901], ["Ga", 0.1667, 0.8333, 0.4901], ["Ga", 0.0, 0.0, 0.4901], ["Ga", 0.1667, 0.3333, 0.4901], ["Ga", 0.3333, 0.6667, 0.4901], ["Ga", 0.3333, 0.1667, 0.4901], ["Ga", 0.5, 0.5, 0.4901], ["Ga", 0.6667, 0.8333, 0.4901], ["Ga", 0.5, 0.0, 0.4901], ["Ga", 0.6667, 0.3333, 0.4901], ["Ga", 0.8333, 0.6667, 0.4901], ["Ga", 0.8333, 0.1667, 0.4901], ["N", 0.1667, 0.6667, 0.4763], ["N", 0.3333, 1.0, 0.4763], ["N", 0.1667, 0.1667, 0.4763], ["N", 0.3333, 0.5, 0.4763], ["N", 0.5, 0.8333, 0.4763], ["N", 0.5, 0.3333, 0.4763], ["N", 0.6667, 0.6667, 0.4763], ["N", 0.8333, 1.0, 0.4763], ["N", 0.6667, 0.1667, 0.4763], ["N", 0.8333, 0.5, 0.4763], ["N", 0.0, 0.8333, 0.4763], ["N", 1.0, 0.3333, 0.4763], ["Ga", 0.1667, 0.6667, 0.4344], ["Ga", 0.3333, 1.0, 0.4344], ["Ga", 0.1667, 0.1667, 0.4344], ["Ga", 0.3333, 0.5, 0.4344], ["Ga", 0.5, 0.8333, 0.4344], ["Ga", 0.5, 0.3333, 0.4344], ["Ga", 0.6667, 0.6667, 0.4344], ["Ga", 0.8333, 1.0, 0.4344], ["Ga", 0.6667, 0.1667, 0.4344], ["Ga", 0.8333, 0.5, 0.4344], ["Ga", 0.0, 0.8333, 0.4344], ["Ga", 1.0, 0.3333, 0.4344], ["N", 0.0, 0.5, 0.4207], ["N", 0.1667, 0.8333, 0.4207], ["N", 0.0, 0.0, 0.4207], ["N", 0.1667, 0.3333, 0.4207], ["N", 0.3333, 0.6667, 0.4207], ["N", 0.3333, 0.1667, 0.4207], ["N", 0.5, 0.5, 0.4207], ["N", 0.6667, 0.8333, 0.4207], ["N", 0.5, 0.0, 0.4207], ["N", 0.6667, 0.3333, 0.4207], ["N", 0.8333, 0.6667, 0.4207], ["N", 0.8333, 0.1667, 0.4207], ["Ga", 0.0, 0.5, 0.3787], ["Ga", 0.1667, 0.8333, 0.3787], ["Ga", 0.0, 0.0, 0.3787], ["Ga", 0.1667, 0.3333, 0.3787], ["Ga", 0.3333, 0.6667, 0.3787], ["Ga", 0.3333, 0.1667, 0.3787], ["Ga", 0.5, 0.5, 0.3787], ["Ga", 0.6667, 0.8333, 0.3787], ["Ga", 0.5, 0.0, 0.3787], ["Ga", 0.6667, 0.3333, 0.3787], ["Ga", 0.8333, 0.6667, 0.3787], ["Ga", 0.8333, 0.1667, 0.3787], ["N", 0.1667, 0.6667, 0.365], ["N", 0.3333, 1.0, 0.365], ["N", 0.1667, 0.1667, 0.365], ["N", 0.3333, 0.5, 0.365], ["N", 0.5, 0.8333, 0.365], ["N", 0.5, 0.3333, 0.365], ["N", 0.6667, 0.6667, 0.365], ["N", 0.8333, 1.0, 0.365], ["N", 0.6667, 0.1667, 0.365], ["N", 0.8333, 0.5, 0.365], ["N", 0.0, 0.8333, 0.365], ["N", 1.0, 0.3333, 0.365], ["H", 0.3333, 1.0, 0.3431], ["H", 0.1667, 0.1667, 0.3431], ["H", 0.3333, 0.5, 0.3431], ["H", 0.5, 0.8333, 0.3431], ["H", 0.6667, 0.6667, 0.3431], ["H", 0.6667, 0.1667, 0.3431], ["H", 0.8333, 0.5, 0.3431], ["H", 0.0, 0.8333, 0.3431], ["H", 1.0, 0.3333, 0.3431], ["Ga", 0.0056, 0.4969, 0.0002], ["Ga", 0.1726, 0.8318, 0.9979], ["Ga", 0.0008, 0.9898, 0.9997], ["Ga", 0.172, 0.333, 0.0011], ["Ga", 0.3386, 0.6656, 0.0087], ["Ga", 0.3386, 0.1635, 0.0002], ["Ga", 0.5057, 0.4969, 0.9995], ["Ga", 0.6721, 0.8299, 0.997], ["Ga", 0.5108, 0.0012, 0.0006], ["Ga", 0.6745, 0.3334, 0.004], ["Ga", 0.8359, 0.6618, 0.998], ["Ga", 0.8461, 0.1632, 0.9997], ["N", 0.1715, 0.6671, 0.0136], ["N", 0.3383, 0.996, 0.013], ["N", 0.1691, 0.1615, 0.0133], ["N", 0.3399, 0.499, 0.0145], ["N", 0.5073, 0.8323, 0.0137], ["N", 0.5024, 0.3299, 0.0143], ["N", 0.671, 0.6647, 0.0128], ["N", 0.8362, 0.9931, 0.0133], ["N", 0.6776, 0.165, 0.0145], ["N", 0.8423, 0.5019, 0.0147], ["N", 0.0056, 0.8267, 0.013], ["N", 0.0057, 0.3323, 0.0144], ["Ga", 0.165, 0.6671, 0.0564], ["Ga", 0.3334, 0.9992, 0.0553], ["Ga", 0.1665, 0.1651, 0.0554], ["Ga", 0.3342, 0.4977, 0.0569], ["Ga", 0.5037, 0.8356, 0.0564], ["Ga", 0.4997, 0.3328, 0.0561], ["Ga", 0.6679, 0.667, 0.0548], ["Ga", 0.8337, 0.999, 0.0553], ["Ga", 0.6687, 0.1665, 0.0561], ["Ga", 0.8349, 0.5016, 0.056], ["Ga", 0.0003, 0.8321, 0.0551], ["Ga", 0.9999, 0.3329, 0.0559], ["N", 0.0, 0.5, 0.0694], ["N", 0.1667, 0.8333, 0.0694], ["N", 0.0, 0.0, 0.0694], ["N", 0.1667, 0.3333, 0.0694], ["N", 0.3333, 0.6667, 0.0694], ["N", 0.3333, 0.1667, 0.0694], ["N", 0.5, 0.5, 0.0694], ["N", 0.6667, 0.8333, 0.0694], ["N", 0.5, 0.0, 0.0694], ["N", 0.6667, 0.3333, 0.0694], ["N", 0.8333, 0.6667, 0.0694], ["N", 0.8333, 0.1667, 0.0694], ["Ga", 0.0, 0.5, 0.1113], ["Ga", 0.1667, 0.8333, 0.1113], ["Ga", 0.0, 0.0, 0.1113], ["Ga", 0.1667, 0.3333, 0.1113], ["Ga", 0.3333, 0.6667, 0.1113], ["Ga", 0.3333, 0.1667, 0.1113], ["Ga", 0.5, 0.5, 0.1113], ["Ga", 0.6667, 0.8333, 0.1113], ["Ga", 0.5, 0.0, 0.1113], ["Ga", 0.6667, 0.3333, 0.1113], ["Ga", 0.8333, 0.6667, 0.1113], ["Ga", 0.8333, 0.1667, 0.1113], ["N", 0.1667, 0.6667, 0.1251], ["N", 0.3333, 1.0, 0.1251], ["N", 0.1667, 0.1667, 0.1251], ["N", 0.3333, 0.5, 0.1251], ["N", 0.5, 0.8333, 0.1251], ["N", 0.5, 0.3333, 0.1251], ["N", 0.6667, 0.6667, 0.1251], ["N", 0.8333, 1.0, 0.1251], ["N", 0.6667, 0.1667, 0.1251], ["N", 0.8333, 0.5, 0.1251], ["N", 0.0, 0.8333, 0.1251], ["N", 1.0, 0.3333, 0.1251], ["Ga", 0.1667, 0.6667, 0.167], ["Ga", 0.3333, 1.0, 0.167], ["Ga", 0.1667, 0.1667, 0.167], ["Ga", 0.3333, 0.5, 0.167], ["Ga", 0.5, 0.8333, 0.167], ["Ga", 0.5, 0.3333, 0.167], ["Ga", 0.6667, 0.6667, 0.167], ["Ga", 0.8333, 1.0, 0.167], ["Ga", 0.6667, 0.1667, 0.167], ["Ga", 0.8333, 0.5, 0.167], ["Ga", 0.0, 0.8333, 0.167], ["Ga", 1.0, 0.3333, 0.167], ["N", 0.0, 0.5, 0.1807], ["N", 0.1667, 0.8333, 0.1807], ["N", 0.0, 0.0, 0.1807], ["N", 0.1667, 0.3333, 0.1807], ["N", 0.3333, 0.6667, 0.1807], ["N", 0.3333, 0.1667, 0.1807], ["N", 0.5, 0.5, 0.1807], ["N", 0.6667, 0.8333, 0.1807], ["N", 0.5, 0.0, 0.1807], ["N", 0.6667, 0.3333, 0.1807], ["N", 0.8333, 0.6667, 0.1807], ["N", 0.8333, 0.1667, 0.1807], ["Ga", 0.0, 0.5, 0.2227], ["Ga", 0.1667, 0.8333, 0.2227], ["Ga", 0.0, 0.0, 0.2227], ["Ga", 0.1667, 0.3333, 0.2227], ["Ga", 0.3333, 0.6667, 0.2227], ["Ga", 0.3333, 0.1667, 0.2227], ["Ga", 0.5, 0.5, 0.2227], ["Ga", 0.6667, 0.8333, 0.2227], ["Ga", 0.5, 0.0, 0.2227], ["Ga", 0.6667, 0.3333, 0.2227], ["Ga", 0.8333, 0.6667, 0.2227], ["Ga", 0.8333, 0.1667, 0.2227], ["N", 0.1667, 0.6667, 0.2364], ["N", 0.3333, 1.0, 0.2364], ["N", 0.1667, 0.1667, 0.2364], ["N", 0.3333, 0.5, 0.2364], ["N", 0.5, 0.8333, 0.2364], ["N", 0.5, 0.3333, 0.2364], ["N", 0.6667, 0.6667, 0.2364], ["N", 0.8333, 1.0, 0.2364], ["N", 0.6667, 0.1667, 0.2364], ["N", 0.8333, 0.5, 0.2364], ["N", 0.0, 0.8333, 0.2364], ["N", 1.0, 0.3333, 0.2364], ["H", 0.3333, 1.0, 0.2583], ["H", 0.1667, 0.1667, 0.2583], ["H", 0.3333, 0.5, 0.2583], ["H", 0.5, 0.8333, 0.2583], ["H", 0.6667, 0.6667, 0.2583], ["H", 0.6667, 0.1667, 0.2583], ["H", 0.8333, 0.5, 0.2583], ["H", 0.0, 0.8333, 0.2583], ["H", 1.0, 0.3333, 0.2583], ["Pr", 0.6279, 0.6506, 0.7311], ["O", 0.1266, 0.9966, 0.7654], ["O", 0.5162, 0.1369, 0.7984], ["Mg", 0.8342, 0.0118, 0.7148], ["O", 0.3541, 0.2672, 0.7759], ["Pr", 0.9094, 0.4847, 0.8685], ["Pr", 0.1069, 0.5373, 0.796], ["O", 0.8418, 0.664, 0.8533], ["Mg", 0.8584, 0.4931, 0.943], ["O", 0.6029, 0.422, 0.8155], ["Pr", 0.2501, 0.0978, 0.8862], ["O", 0.1996, 0.9316, 0.8525], ["Mg", 0.703, 0.1806, 0.9497], ["O", 0.8597, 0.1604, 0.9598], ["Mg", 0.644, 0.6404, 0.6587], ["O", 0.027, 0.507, 0.961], ["Mg", 0.6545, 0.1649, 0.8874], ["O", 0.107, 0.1729, 0.9118], ["Mg", 0.5434, 0.281, 0.7636], ["Pr", 0.5227, 0.9341, 0.7909], ["Pr", 0.1904, 0.8368, 0.7436], ["O", 0.7752, 0.0746, 0.8797], ["O", 0.685, 0.7805, 0.896], ["O", 0.1759, 0.5813, 0.723], ["O", 0.8166, 0.1805, 0.6394], ["O", 0.5299, 0.0177, 0.9618], ["O", 0.7742, 0.0432, 0.7514], ["Mg", 0.198, 0.4236, 0.7364], ["O", 0.4914, 0.4786, 0.6413], ["O", 0.8449, 0.6534, 0.959], ["O", 0.4981, 0.5718, 0.8479], ["O", 0.1417, 0.8171, 0.6441], ["O", 0.6769, 0.5387, 0.6923], ["Pr", 0.8033, 0.6015, 0.8002], ["Mg", 0.5047, 0.8193, 0.6649], ["Mg", 0.244, 0.1525, 0.7373], ["O", 0.8749, 0.4137, 0.8156], ["O", 0.7002, 0.753, 0.796], ["O", 0.4993, 0.4853, 0.9604], ["Mg", 0.1503, 0.6613, 0.9337], ["O", 0.5034, 0.9699, 0.6398], ["Pr", 0.5922, 0.0802, 0.7173], ["O", 0.4502, 0.8083, 0.8399], ["O", 0.2021, 0.4138, 0.8208], ["O", 0.8138, 0.6439, 0.6419], ["Mg", 0.3799, 0.7074, 0.7223], ["Mg", 0.1308, 0.1549, 0.6672], ["O", 0.1886, 0.8312, 0.9561], ["Mg", 0.2732, 0.8169, 0.838], ["Pr", 0.6567, 0.8067, 0.8466], ["Pr", 0.7639, 0.4032, 0.6559], ["O", 0.6615, 0.8234, 0.9577], ["O", 0.0013, 0.6477, 0.7701], ["Mg", 0.344, 0.5069, 0.6569], ["Mg", 0.9977, 0.8538, 0.8567], ["O", 0.3568, 0.8364, 0.6925], ["O", 0.7816, 0.3103, 0.9165], ["Mg", 0.5502, 0.4166, 0.8574], ["Pr", 0.8466, 0.9805, 0.9211], ["O", 0.7135, 0.2659, 0.7521], ["Mg", 0.9762, 0.296, 0.6637], ["Pr", 0.4534, 0.3315, 0.691], ["O", 0.5771, 0.222, 0.6783], ["Pr", 0.0473, 0.3467, 0.9267], ["Pr", 0.5088, 0.6455, 0.9285], ["Mg", 0.1647, 0.1586, 0.9506], ["O", 0.0083, 0.9751, 0.9601], ["O", 0.2571, 0.3095, 0.7139], ["Pr", 0.9612, 0.8353, 0.6799], ["O", 0.2788, 0.8585, 0.7969], ["O", 0.4358, 0.878, 0.7469], ["O", 0.025, 0.3603, 0.7623], ["O", 0.4286, 0.1658, 0.7292], ["Pr", 0.1454, 0.6336, 0.6741], ["O", 0.6656, 0.8162, 0.6418], ["Mg", 0.836, 0.2163, 0.773], ["O", 0.3111, 0.1826, 0.6441], ["O", 0.1685, 0.0213, 0.6958], ["Pr", 0.5388, 0.3323, 0.9316], ["O", 0.9068, 0.3937, 0.6896], ["O", 0.3498, 0.2514, 0.8533], ["O", 0.4543, 0.1034, 0.9083], ["O", 0.9799, 0.9972, 0.642], ["O", 0.7913, 0.0937, 0.8083], ["O", 0.9577, 0.132, 0.686], ["O", 0.1833, 0.3322, 0.9626], ["O", 0.6087, 0.5031, 0.8997], ["Pr", 0.8929, 0.4805, 0.7326], ["Pr", 0.2788, 0.5431, 0.8629], ["Mg", 0.7935, 0.6771, 0.8941], ["Pr", 0.2788, 0.0813, 0.8075], ["O", 0.6939, 0.3415, 0.9652], ["O", 0.2699, 0.5957, 0.917], ["O", 0.6644, 0.3055, 0.8619], ["O", 0.0241, 0.7046, 0.7063], ["O", 0.6673, 0.9475, 0.6916], ["Mg", 0.0038, 0.8077, 0.9389], ["Mg", 0.3677, 0.0007, 0.9444], ["Mg", 0.667, 0.2833, 0.821], ["O", 0.8462, 0.8489, 0.7285], ["O", 0.1621, 0.3398, 0.6459], ["O", 0.0457, 0.374, 0.8766], ["O", 0.4662, 0.6315, 0.6902], ["O", 0.3342, 0.6629, 0.6413], ["O", 0.9907, 0.4789, 0.6388], ["Mg", 0.8003, 0.0113, 0.657], ["O", 0.3333, 0.1512, 0.9596], ["O", 0.9773, 0.6257, 0.9122], ["Pr", 0.3466, 0.0073, 0.6642], ["O", 0.975, 0.9856, 0.8318], ["Pr", 0.8922, 0.9551, 0.7779], ["Pr", 0.426, 0.4749, 0.7975], ["Pr", 0.9579, 0.1843, 0.8439], ["O", 0.9725, 0.8718, 0.9001], ["O", 0.1366, 0.6255, 0.8453], ["O", 0.3953, 0.578, 0.7551], ["O", 0.6641, 0.4976, 0.7579]]}, "structure_after_r2scan": {"lattice_angstrom": [[9.567, 5.524, 0.0], [-9.567, 5.524, 0.0], [0.0, 0.0, 46.654]], "sites_fractional": [["Ga", 0.001, 0.5004, 0.6009], ["Ga", 0.1563, 0.8311, 0.6039], ["Ga", 0.9925, 0.0007, 0.6027], ["Ga", 0.1608, 0.3348, 0.6043], ["Ga", 0.3294, 0.6702, 0.6024], ["Ga", 0.3229, 0.1715, 0.604], ["Ga", 0.4944, 0.4997, 0.6019], ["Ga", 0.6613, 0.8325, 0.602], ["Ga", 0.496, 0.9952, 0.6012], ["Ga", 0.6592, 0.3297, 0.591], ["Ga", 0.8287, 0.6706, 0.6032], ["Ga", 0.8293, 0.1719, 0.6007], ["N", 0.1635, 0.6705, 0.5878], ["N", 0.3266, 0.0027, 0.59], ["N", 0.1595, 0.1691, 0.5885], ["N", 0.3274, 0.4996, 0.5887], ["N", 0.496, 0.8302, 0.5868], ["N", 0.4922, 0.3322, 0.5876], ["N", 0.6617, 0.6651, 0.5879], ["N", 0.8265, 0.0013, 0.5878], ["N", 0.6595, 0.1633, 0.5858], ["N", 0.829, 0.5005, 0.5883], ["N", 0.9938, 0.8337, 0.5883], ["N", 0.9991, 0.3345, 0.5871], ["Ga", 0.1675, 0.6684, 0.5463], ["Ga", 0.3316, 0.0002, 0.5473], ["Ga", 0.165, 0.1673, 0.5467], ["Ga", 0.3314, 0.4998, 0.5468], ["Ga", 0.4996, 0.8321, 0.5458], ["Ga", 0.4954, 0.333, 0.5449], ["Ga", 0.6663, 0.667, 0.5463], ["Ga", 0.8326, 0.9995, 0.5464], ["Ga", 0.666, 0.1632, 0.5443], ["Ga", 0.836, 0.5034, 0.5453], ["Ga", 0.9998, 0.834, 0.5466], ["Ga", 0.0011, 0.3333, 0.5459], ["N", 0.0, 0.5, 0.532], ["N", 0.1667, 0.8333, 0.532], ["N", 0.0, 0.0, 0.532], ["N", 0.1667, 0.3333, 0.532], ["N", 0.3333, 0.6667, 0.532], ["N", 0.3333, 0.1667, 0.532], ["N", 0.5, 0.5, 0.532], ["N", 0.6667, 0.8333, 0.532], ["N", 0.5, 0.0, 0.532], ["N", 0.6667, 0.3333, 0.532], ["N", 0.8333, 0.6667, 0.532], ["N", 0.8333, 0.1667, 0.532], ["Ga", 0.0, 0.5, 0.4901], ["Ga", 0.1667, 0.8333, 0.4901], ["Ga", 0.0, 0.0, 0.4901], ["Ga", 0.1667, 0.3333, 0.4901], ["Ga", 0.3333, 0.6667, 0.4901], ["Ga", 0.3333, 0.1667, 0.4901], ["Ga", 0.5, 0.5, 0.4901], ["Ga", 0.6667, 0.8333, 0.4901], ["Ga", 0.5, 0.0, 0.4901], ["Ga", 0.6667, 0.3333, 0.4901], ["Ga", 0.8333, 0.6667, 0.4901], ["Ga", 0.8333, 0.1667, 0.4901], ["N", 0.1667, 0.6667, 0.4763], ["N", 0.3333, 1.0, 0.4763], ["N", 0.1667, 0.1667, 0.4763], ["N", 0.3333, 0.5, 0.4763], ["N", 0.5, 0.8333, 0.4763], ["N", 0.5, 0.3333, 0.4763], ["N", 0.6667, 0.6667, 0.4763], ["N", 0.8333, 1.0, 0.4763], ["N", 0.6667, 0.1667, 0.4763], ["N", 0.8333, 0.5, 0.4763], ["N", 0.0, 0.8333, 0.4763], ["N", 1.0, 0.3333, 0.4763], ["Ga", 0.1667, 0.6667, 0.4344], ["Ga", 0.3333, 1.0, 0.4344], ["Ga", 0.1667, 0.1667, 0.4344], ["Ga", 0.3333, 0.5, 0.4344], ["Ga", 0.5, 0.8333, 0.4344], ["Ga", 0.5, 0.3333, 0.4344], ["Ga", 0.6667, 0.6667, 0.4344], ["Ga", 0.8333, 1.0, 0.4344], ["Ga", 0.6667, 0.1667, 0.4344], ["Ga", 0.8333, 0.5, 0.4344], ["Ga", 0.0, 0.8333, 0.4344], ["Ga", 1.0, 0.3333, 0.4344], ["N", 0.0, 0.5, 0.4207], ["N", 0.1667, 0.8333, 0.4207], ["N", 0.0, 0.0, 0.4207], ["N", 0.1667, 0.3333, 0.4207], ["N", 0.3333, 0.6667, 0.4207], ["N", 0.3333, 0.1667, 0.4207], ["N", 0.5, 0.5, 0.4207], ["N", 0.6667, 0.8333, 0.4207], ["N", 0.5, 0.0, 0.4207], ["N", 0.6667, 0.3333, 0.4207], ["N", 0.8333, 0.6667, 0.4207], ["N", 0.8333, 0.1667, 0.4207], ["Ga", 0.0, 0.5, 0.3787], ["Ga", 0.1667, 0.8333, 0.3787], ["Ga", 0.0, 0.0, 0.3787], ["Ga", 0.1667, 0.3333, 0.3787], ["Ga", 0.3333, 0.6667, 0.3787], ["Ga", 0.3333, 0.1667, 0.3787], ["Ga", 0.5, 0.5, 0.3787], ["Ga", 0.6667, 0.8333, 0.3787], ["Ga", 0.5, 0.0, 0.3787], ["Ga", 0.6667, 0.3333, 0.3787], ["Ga", 0.8333, 0.6667, 0.3787], ["Ga", 0.8333, 0.1667, 0.3787], ["N", 0.1667, 0.6667, 0.365], ["N", 0.3333, 1.0, 0.365], ["N", 0.1667, 0.1667, 0.365], ["N", 0.3333, 0.5, 0.365], ["N", 0.5, 0.8333, 0.365], ["N", 0.5, 0.3333, 0.365], ["N", 0.6667, 0.6667, 0.365], ["N", 0.8333, 1.0, 0.365], ["N", 0.6667, 0.1667, 0.365], ["N", 0.8333, 0.5, 0.365], ["N", 0.0, 0.8333, 0.365], ["N", 1.0, 0.3333, 0.365], ["H", 0.3333, 1.0, 0.3431], ["H", 0.1667, 0.1667, 0.3431], ["H", 0.3333, 0.5, 0.3431], ["H", 0.5, 0.8333, 0.3431], ["H", 0.6667, 0.6667, 0.3431], ["H", 0.6667, 0.1667, 0.3431], ["H", 0.8333, 0.5, 0.3431], ["H", 0.0, 0.8333, 0.3431], ["H", 1.0, 0.3333, 0.3431], ["Ga", 0.0057, 0.4992, 0.9999], ["Ga", 0.1729, 0.8355, 0.9975], ["Ga", 0.0005, 0.9924, 0.9988], ["Ga", 0.1714, 0.3362, 0.0], ["Ga", 0.3386, 0.668, 0.008], ["Ga", 0.3377, 0.1678, 0.9995], ["Ga", 0.5057, 0.5003, 0.9993], ["Ga", 0.6719, 0.8322, 0.9964], ["Ga", 0.5103, 0.0049, 0.9996], ["Ga", 0.6749, 0.3369, 0.0038], ["Ga", 0.8362, 0.6647, 0.998], ["Ga", 0.8462, 0.1661, 0.9987], ["N", 0.1717, 0.6701, 0.0135], ["N", 0.3386, 0.0002, 0.0127], ["N", 0.1686, 0.1646, 0.013], ["N", 0.3392, 0.5012, 0.0144], ["N", 0.5071, 0.8358, 0.0131], ["N", 0.5026, 0.3328, 0.0141], ["N", 0.6712, 0.6677, 0.0128], ["N", 0.8363, 0.9962, 0.0128], ["N", 0.6778, 0.1676, 0.0141], ["N", 0.8431, 0.5047, 0.0148], ["N", 0.0061, 0.8303, 0.0129], ["N", 0.0052, 0.3342, 0.0141], ["Ga", 0.1649, 0.6675, 0.0561], ["Ga", 0.3335, 0.9999, 0.0549], ["Ga", 0.1664, 0.1655, 0.055], ["Ga", 0.3339, 0.4979, 0.0565], ["Ga", 0.5038, 0.8362, 0.0559], ["Ga", 0.4995, 0.333, 0.0558], ["Ga", 0.6679, 0.6674, 0.0547], ["Ga", 0.8338, 0.9995, 0.0548], ["Ga", 0.6689, 0.1667, 0.0556], ["Ga", 0.8352, 0.502, 0.0559], ["Ga", 0.0005, 0.8327, 0.0548], ["Ga", 0.9998, 0.3329, 0.0555], ["N", 0.0, 0.5, 0.0694], ["N", 0.1667, 0.8333, 0.0694], ["N", 0.0, 0.0, 0.0694], ["N", 0.1667, 0.3333, 0.0694], ["N", 0.3333, 0.6667, 0.0694], ["N", 0.3333, 0.1667, 0.0694], ["N", 0.5, 0.5, 0.0694], ["N", 0.6667, 0.8333, 0.0694], ["N", 0.5, 0.0, 0.0694], ["N", 0.6667, 0.3333, 0.0694], ["N", 0.8333, 0.6667, 0.0694], ["N", 0.8333, 0.1667, 0.0694], ["Ga", 0.0, 0.5, 0.1113], ["Ga", 0.1667, 0.8333, 0.1113], ["Ga", 0.0, 0.0, 0.1113], ["Ga", 0.1667, 0.3333, 0.1113], ["Ga", 0.3333, 0.6667, 0.1113], ["Ga", 0.3333, 0.1667, 0.1113], ["Ga", 0.5, 0.5, 0.1113], ["Ga", 0.6667, 0.8333, 0.1113], ["Ga", 0.5, 0.0, 0.1113], ["Ga", 0.6667, 0.3333, 0.1113], ["Ga", 0.8333, 0.6667, 0.1113], ["Ga", 0.8333, 0.1667, 0.1113], ["N", 0.1667, 0.6667, 0.1251], ["N", 0.3333, 1.0, 0.1251], ["N", 0.1667, 0.1667, 0.1251], ["N", 0.3333, 0.5, 0.1251], ["N", 0.5, 0.8333, 0.1251], ["N", 0.5, 0.3333, 0.1251], ["N", 0.6667, 0.6667, 0.1251], ["N", 0.8333, 1.0, 0.1251], ["N", 0.6667, 0.1667, 0.1251], ["N", 0.8333, 0.5, 0.1251], ["N", 0.0, 0.8333, 0.1251], ["N", 1.0, 0.3333, 0.1251], ["Ga", 0.1667, 0.6667, 0.167], ["Ga", 0.3333, 1.0, 0.167], ["Ga", 0.1667, 0.1667, 0.167], ["Ga", 0.3333, 0.5, 0.167], ["Ga", 0.5, 0.8333, 0.167], ["Ga", 0.5, 0.3333, 0.167], ["Ga", 0.6667, 0.6667, 0.167], ["Ga", 0.8333, 1.0, 0.167], ["Ga", 0.6667, 0.1667, 0.167], ["Ga", 0.8333, 0.5, 0.167], ["Ga", 0.0, 0.8333, 0.167], ["Ga", 1.0, 0.3333, 0.167], ["N", 0.0, 0.5, 0.1807], ["N", 0.1667, 0.8333, 0.1807], ["N", 0.0, 0.0, 0.1807], ["N", 0.1667, 0.3333, 0.1807], ["N", 0.3333, 0.6667, 0.1807], ["N", 0.3333, 0.1667, 0.1807], ["N", 0.5, 0.5, 0.1807], ["N", 0.6667, 0.8333, 0.1807], ["N", 0.5, 0.0, 0.1807], ["N", 0.6667, 0.3333, 0.1807], ["N", 0.8333, 0.6667, 0.1807], ["N", 0.8333, 0.1667, 0.1807], ["Ga", 0.0, 0.5, 0.2227], ["Ga", 0.1667, 0.8333, 0.2227], ["Ga", 0.0, 0.0, 0.2227], ["Ga", 0.1667, 0.3333, 0.2227], ["Ga", 0.3333, 0.6667, 0.2227], ["Ga", 0.3333, 0.1667, 0.2227], ["Ga", 0.5, 0.5, 0.2227], ["Ga", 0.6667, 0.8333, 0.2227], ["Ga", 0.5, 0.0, 0.2227], ["Ga", 0.6667, 0.3333, 0.2227], ["Ga", 0.8333, 0.6667, 0.2227], ["Ga", 0.8333, 0.1667, 0.2227], ["N", 0.1667, 0.6667, 0.2364], ["N", 0.3333, 1.0, 0.2364], ["N", 0.1667, 0.1667, 0.2364], ["N", 0.3333, 0.5, 0.2364], ["N", 0.5, 0.8333, 0.2364], ["N", 0.5, 0.3333, 0.2364], ["N", 0.6667, 0.6667, 0.2364], ["N", 0.8333, 1.0, 0.2364], ["N", 0.6667, 0.1667, 0.2364], ["N", 0.8333, 0.5, 0.2364], ["N", 0.0, 0.8333, 0.2364], ["N", 1.0, 0.3333, 0.2364], ["H", 0.3333, 1.0, 0.2583], ["H", 0.1667, 0.1667, 0.2583], ["H", 0.3333, 0.5, 0.2583], ["H", 0.5, 0.8333, 0.2583], ["H", 0.6667, 0.6667, 0.2583], ["H", 0.6667, 0.1667, 0.2583], ["H", 0.8333, 0.5, 0.2583], ["H", 0.0, 0.8333, 0.2583], ["H", 1.0, 0.3333, 0.2583], ["Pr", 0.6227, 0.66, 0.73], ["O", 0.1193, 0.025, 0.7657], ["O", 0.5126, 0.1634, 0.7981], ["Mg", 0.826, 0.0277, 0.7146], ["O", 0.3535, 0.2961, 0.7748], ["Pr", 0.9098, 0.5066, 0.8681], ["Pr", 0.1005, 0.5627, 0.7957], ["O", 0.8359, 0.6773, 0.8532], ["Mg", 0.8629, 0.5022, 0.9427], ["O", 0.5982, 0.4441, 0.8153], ["Pr", 0.2541, 0.1212, 0.8847], ["O", 0.1901, 0.9542, 0.8517], ["Mg", 0.7042, 0.1902, 0.9489], ["O", 0.8589, 0.1666, 0.9586], ["Mg", 0.6376, 0.6502, 0.6594], ["O", 0.0289, 0.5112, 0.9609], ["Mg", 0.6532, 0.1835, 0.8868], ["O", 0.0984, 0.1781, 0.9104], ["Mg", 0.5421, 0.3058, 0.7627], ["Pr", 0.5189, 0.9623, 0.7908], ["Pr", 0.1859, 0.8621, 0.7435], ["O", 0.7696, 0.0883, 0.8803], ["O", 0.6714, 0.7939, 0.8952], ["O", 0.1778, 0.6093, 0.7249], ["O", 0.816, 0.1931, 0.6388], ["O", 0.5283, 0.029, 0.9608], ["O", 0.7678, 0.0615, 0.7512], ["Mg", 0.1986, 0.4489, 0.7365], ["O", 0.4867, 0.4882, 0.6413], ["O", 0.8464, 0.6579, 0.9592], ["O", 0.4957, 0.5959, 0.8481], ["O", 0.1394, 0.8259, 0.6436], ["O", 0.6704, 0.5405, 0.6921], ["Pr", 0.8018, 0.6246, 0.8003], ["Mg", 0.5009, 0.83, 0.6651], ["Mg", 0.2439, 0.1836, 0.7382], ["O", 0.8719, 0.4389, 0.8152], ["O", 0.6949, 0.7704, 0.7961], ["O", 0.4972, 0.4909, 0.9605], ["Mg", 0.1557, 0.6686, 0.9345], ["O", 0.4987, 0.9754, 0.639], ["Pr", 0.5873, 0.1009, 0.7174], ["O", 0.4459, 0.834, 0.8375], ["O", 0.2108, 0.45, 0.8182], ["O", 0.8107, 0.6552, 0.6425], ["Mg", 0.3816, 0.7348, 0.7235], ["Mg", 0.1261, 0.1646, 0.6663], ["O", 0.1912, 0.839, 0.9562], ["Mg", 0.2675, 0.8418, 0.8368], ["Pr", 0.6536, 0.8324, 0.8456], ["Pr", 0.7674, 0.4251, 0.6589], ["O", 0.6593, 0.8285, 0.9574], ["O", 0.9993, 0.6766, 0.7701], ["Mg", 0.3391, 0.5165, 0.6579], ["Mg", 0.9883, 0.8702, 0.8574], ["O", 0.3548, 0.8497, 0.692], ["O", 0.7819, 0.3248, 0.9162], ["Mg", 0.5431, 0.4376, 0.8565], ["Pr", 0.8388, 0.9839, 0.9215], ["O", 0.7079, 0.2834, 0.7511], ["Mg", 0.9748, 0.3093, 0.6636], ["Pr", 0.4444, 0.3374, 0.6886], ["O", 0.5699, 0.2282, 0.6763], ["Pr", 0.0453, 0.3557, 0.9249], ["Pr", 0.5023, 0.6487, 0.9277], ["Mg", 0.1595, 0.1635, 0.9492], ["O", 0.0063, 0.9793, 0.9594], ["O", 0.2538, 0.3339, 0.7126], ["Pr", 0.9566, 0.8542, 0.681], ["O", 0.2731, 0.8855, 0.796], ["O", 0.4295, 0.9065, 0.7464], ["O", 0.0176, 0.3852, 0.7614], ["O", 0.4232, 0.1866, 0.7285], ["Pr", 0.14, 0.6492, 0.6753], ["O", 0.6633, 0.8265, 0.6417], ["Mg", 0.8309, 0.2363, 0.7723], ["O", 0.3088, 0.1918, 0.6432], ["O", 0.1687, 0.0378, 0.6947], ["Pr", 0.5418, 0.3435, 0.9325], ["O", 0.9134, 0.4122, 0.6909], ["O", 0.3443, 0.272, 0.8505], ["O", 0.4499, 0.1203, 0.9075], ["O", 0.9776, 0.0068, 0.6413], ["O", 0.7794, 0.1119, 0.8081], ["O", 0.9527, 0.1402, 0.6852], ["O", 0.1793, 0.3365, 0.9617], ["O", 0.592, 0.5127, 0.9], ["Pr", 0.8932, 0.5023, 0.734], ["Pr", 0.2755, 0.5677, 0.8609], ["Mg", 0.7716, 0.6882, 0.892], ["Pr", 0.28, 0.1087, 0.8064], ["O", 0.6972, 0.3497, 0.9652], ["O", 0.2716, 0.6005, 0.9166], ["O", 0.6647, 0.3262, 0.8618], ["O", 0.0179, 0.7202, 0.706], ["O", 0.6607, 0.9651, 0.6912], ["Mg", 0.9999, 0.809, 0.9375], ["Mg", 0.3653, 0.0119, 0.9435], ["Mg", 0.6637, 0.309, 0.8207], ["O", 0.8383, 0.8637, 0.727], ["O", 0.16, 0.3469, 0.6451], ["O", 0.0441, 0.3924, 0.8755], ["O", 0.4728, 0.6461, 0.6892], ["O", 0.3269, 0.6693, 0.6417], ["O", 0.9919, 0.4898, 0.6394], ["Mg", 0.7927, 0.0235, 0.657], ["O", 0.3322, 0.1615, 0.9589], ["O", 0.9888, 0.6358, 0.9126], ["Pr", 0.3421, 0.0146, 0.6634], ["O", 0.946, 0.9925, 0.8335], ["Pr", 0.8825, 0.9721, 0.7776], ["Pr", 0.4298, 0.5051, 0.7972], ["Pr", 0.9411, 0.1954, 0.8445], ["O", 0.954, 0.8715, 0.9006], ["O", 0.1324, 0.6511, 0.8446], ["O", 0.4043, 0.6073, 0.754], ["O", 0.672, 0.5193, 0.7577]]}, "definitions": "The barrier for holes is the channel's valence edge less the insulator's, and that for electrons is the insulator's conduction edge less the channel's. By our own rule, the glass's valence edge passes over one filled level for every 20 anions, which in oxides usually puts it 0.2 to 0.7 eV under the highest, and with nitrogen can put it further. Its conduction edge passes over up to as many empty levels that are spread over fewer than ten atoms.", "run_times": ["r²SCAN and HSE06 on the channel's crystal in our DFT code (4 atoms): 11 s on 16 vCPUs (Intel Xeon).", "melt, quench and vibrations of the glass with PET-MAD, 6 runs (108 atoms): 841 to 1,004 s each on 4 vCPUs (Intel Xeon).", "r²SCAN relaxation of the glass in our DFT code, 6 runs (108 atoms): 137 to 1,464 s each on 16 vCPUs (AMD EPYC, Intel Xeon).", "levels of the glass in our DFT code, once with HSE06 and twice with dielectric-dependent PBE0, 6 runs (108 atoms): 282 to 1,010 s each on 16 vCPUs (AMD EPYC, Intel Xeon).", "melt and quench of the insulator on the channel with PET-MAD, 10 runs (285 atoms): 1,352 to 2,229 s each on 16 vCPUs (AMD EPYC).", "r²SCAN relaxation of the stack in our DFT code, 10 runs (375 atoms): 516 to 1,928 s each on 16 vCPUs (AMD EPYC, Intel Xeon)."]}